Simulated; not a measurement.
{"material": "amorphous Ga₀.₇Ti₀.₃O₁N₀.₄₃ on monolayer MoS₂", "family": "amorphous insulators on monolayer channels", "design": {"channel": "MoS2", "host": "Ga", "guest": "Ti", "share": 0.3, "nitrogen": 0.3}, "what": "one periodic stack of amorphous Ga₀.₇Ti₀.₃O₁N₀.₄₃ and monolayer MoS₂, with two interfaces", "formula": "Ga38Mo12Ti16H8N24O57S24", "method": "A stack is periodic, with one perfect trigonal prismatic sheet of 12 formula units between the two faces of a film of the insulator. The film was melted and quenched alone by the learned potential PET-MAD, with every mass set to 25 u, and four hydrogens on each face, which extra anions balance (two H₂O in an oxide). Restraints kept it within 21 Å, the anions apart, and each hydrogen on an anion near its face. That potential, with D3's dispersion, laid the sheet on the film and set the stack's height. Then r²SCAN+rVV10 relaxed its atoms for up to about eight steps at Γ, and r²SCAN at one other k-point lined up the sheet and the film's middle by the potentials at their atoms. The insulator's edges are medians over 6 cells of the glass alone, which PET-MAD quenched and r²SCAN relaxed. They are from PBE0 with 1/ε∞ of exact exchange, in one snapshot of PET-MAD's zero-point and 300 K vibrations. The sheet is cut from the 2H crystal, as r²SCAN+rVV10 relaxes that. Its edges are the free sheet's in HSE06, each moved as spin–orbit coupling moves r²SCAN's. The code is our DFT code, but for the crystal, the spin–orbit shifts and the glass's ε∞, which are VASP's.", "check_against_measurements": {"summary": "This method failed its check, against 20 barriers for holes by photoemission on MoS₂ and WS₂ of one or more layers. A change of insulator was 1.31 eV off (root mean square), where 0.5 was allowed and predicting no change gives 1.28. The values were 1.0 eV off, and the worst, one each of TiO₂ and ZnO, 2.5 eV. Three changes of channel on silica were 0.95 eV off, against 0.57. Six conduction edges by internal photoemission were from 0.4 eV too low to 1.4 eV too high. These figures are from before hydrogen was tethered to the anions in the melt. The channel's gap, which the barrier for electrons subtracts, is unchecked, as are the density, the permittivity and the bonds.", "properties": {}}, "caveats": ["The barriers rest on the dipoles of the film's faces, which the potential and the assumed amount of hydrogen set, and the standard errors leave that out. The potential feels no long-range field, and nothing keeps a film unpolarised. So a stack's barriers are for the film's middle, between faces whose own can differ by 2 eV. An insulator that is grown on a sheet may meet it quite differently, and its screening of the sheet's gap isn't included.", "A stack has a gap if r²SCAN gives it over 0.3 eV at its one k-point. The others are averaged in, and the mean is unsound if they are the majority.", "By our own rule, a cell is partly crystallised if its cations' strongest Bragg peak is over half a perfect crystal's. Glassy ones have 0.15 to 0.4 of it, and some lie between.", "The hybrid's gaps of these glasses can miss those of real films by about 2 eV either way. Silica's is 9.9 eV against a measured 8.9 (Afanas'ev and Stesmans, 2000).", "The quick quench leaves defects in some films, such as molecules of water, or silicon with under four anions."], "this_stack": {"electron_barrier_ev": 0.73, "hole_barrier_ev": 1.338, "r2scan_gap_at_one_k_point_ev": 1.587}, "mean_of_all_stacks": {"electron_barrier_ev": 0.887, "hole_barrier_ev": 1.184, "percent_with_a_gap": 87.5}, "partly_crystallised": false, "strongest_bragg_peak_of_the_cations": 0.157, "closest_pair_across_without_hydrogen": {"atoms": "S–O", "angstrom": 2.8}, "hydrogens_on_no_anion": 0, "oxygens_with_two_or_more_hydrogens": 0, "quench_ps": 15.9, "structure_from_learned_potential": {"lattice_angstrom": [[11.0, 0.0, 0.0], [-5.5, 9.526, 0.0], [0.0, 0.0, 24.186]], "sites_fractional": [["Mo", 0.1966, 0.6876, 0.0577], ["S", 0.8627, 0.3533, 0.9956], ["S", 0.862, 0.3561, 0.1235], ["Mo", 0.3629, 0.0209, 0.0587], ["S", 0.0299, 0.6869, 0.9931], ["S", 0.0317, 0.6889, 0.1217], ["Mo", 0.1977, 0.1871, 0.0606], ["S", 0.8633, 0.8565, 0.9938], ["S", 0.8651, 0.8533, 0.1217], ["Mo", 0.3631, 0.5204, 0.0589], ["S", 0.0326, 0.1873, 0.9973], ["S", 0.03, 0.1877, 0.1247], ["Mo", 0.5293, 0.8542, 0.0588], ["S", 0.1957, 0.5189, 0.9945], ["S", 0.198, 0.5233, 0.1233], ["Mo", 0.529, 0.3534, 0.0591], ["S", 0.1975, 0.0227, 0.9945], ["S", 0.1958, 0.0187, 0.1235], ["Mo", 0.6964, 0.6877, 0.0577], ["S", 0.3616, 0.352, 0.9955], ["S", 0.3644, 0.3556, 0.1241], ["Mo", 0.8639, 0.0213, 0.0597], ["S", 0.5288, 0.6883, 0.9943], ["S", 0.5307, 0.6873, 0.1224], ["Mo", 0.6953, 0.1878, 0.06], ["S", 0.3638, 0.8548, 0.9939], ["S", 0.3613, 0.8534, 0.1224], ["Mo", 0.8633, 0.522, 0.0584], ["S", 0.5308, 0.1879, 0.995], ["S", 0.5278, 0.1873, 0.1239], ["Mo", 0.0309, 0.8543, 0.0575], ["S", 0.6954, 0.5197, 0.9939], ["S", 0.6962, 0.5222, 0.1223], ["Mo", 0.0305, 0.3544, 0.06], ["S", 0.6977, 0.0237, 0.9961], ["S", 0.6961, 0.0206, 0.1236], ["Ga", 0.8377, 0.4978, 0.4947], ["N", 0.6796, 0.0569, 0.4211], ["O", 0.7641, 0.5904, 0.5379], ["Ti", 0.149, 0.6532, 0.5874], ["O", 0.9197, 0.2443, 0.6021], ["O", 0.1047, 0.8035, 0.8408], ["Ga", 0.147, 0.3823, 0.2775], ["Ga", 0.4391, 0.4551, 0.3203], ["O", 0.486, 0.7573, 0.4502], ["N", 0.4794, 0.1326, 0.7687], ["O", 0.6767, 0.8001, 0.6925], ["O", 0.351, 0.6461, 0.8291], ["O", 0.3741, 0.2553, 0.3298], ["O", 0.442, 0.0176, 0.4832], ["O", 0.2102, 0.5337, 0.6135], ["Ga", 0.5138, 0.8209, 0.8421], ["Ga", 0.4122, 0.4091, 0.6787], ["O", 0.6649, 0.17, 0.8758], ["Ga", 0.1686, 0.9703, 0.5902], ["N", 0.0198, 0.525, 0.8199], ["Ga", 0.053, 0.1939, 0.623], ["Ga", 0.7069, 0.6393, 0.7189], ["O", 0.3883, 0.8848, 0.8496], ["O", 0.7676, 0.0436, 0.2817], ["O", 0.3684, 0.1111, 0.5889], ["O", 0.7693, 0.3295, 0.7337], ["Ga", 0.1736, 0.142, 0.3494], ["N", 0.5339, 0.8254, 0.3492], ["N", 0.585, 0.4454, 0.7021], ["Ga", 0.5422, 0.2135, 0.4739], ["N", 0.4352, 0.2944, 0.4918], ["O", 0.7402, 0.441, 0.3146], ["O", 0.2505, 0.8519, 0.5799], ["Ti", 0.5793, 0.9651, 0.2874], ["Ti", 0.8037, 0.9924, 0.739], ["O", 0.5661, 0.5306, 0.2641], ["O", 0.5636, 0.1232, 0.2836], ["Ti", 0.9141, 0.1533, 0.3286], ["O", 0.0336, 0.5874, 0.3189], ["Ga", 0.7286, 0.5384, 0.3776], ["N", 0.5382, 0.5191, 0.3929], ["O", 0.4089, 0.0047, 0.3748], ["Ga", 0.4341, 0.9939, 0.5596], ["N", 0.6808, 0.9038, 0.8816], ["O", 0.175, 0.3789, 0.7964], ["Ti", 0.744, 0.6684, 0.2672], ["O", 0.7789, 0.3903, 0.621], ["Ga", 0.2223, 0.8646, 0.362], ["Ga", 0.6093, 0.3345, 0.7551], ["O", 0.7492, 0.8154, 0.2316], ["Ga", 0.8106, 0.0058, 0.4467], ["Ga", 0.8302, 0.2823, 0.6664], ["N", 0.3706, 0.5477, 0.7197], ["O", 0.2829, 0.6775, 0.5283], ["Ti", 0.3018, 0.1466, 0.8138], ["Ga", 0.0429, 0.273, 0.4316], ["N", 0.9356, 0.3187, 0.3743], ["O", 0.2086, 0.7551, 0.7457], ["Ga", 0.4938, 0.0805, 0.8467], ["Ga", 0.7736, 0.0961, 0.8624], ["Ti", 0.854, 0.5689, 0.6068], ["O", 0.7644, 0.8797, 0.5774], ["Ga", 0.0679, 0.7636, 0.7087], ["Ga", 0.6625, 0.5889, 0.8472], ["N", 0.3052, 0.5162, 0.3088], ["O", 0.578, 0.8973, 0.7673], ["O", 0.5916, 0.637, 0.7864], ["N", 0.6216, 0.0358, 0.5709], ["O", 0.9879, 0.5688, 0.5466], ["Ga", 0.3438, 0.6927, 0.331], ["O", 0.9564, 0.2394, 0.8944], ["Ga", 0.4941, 0.182, 0.338], ["O", 0.1173, 0.9264, 0.6651], ["O", 0.8696, 0.9116, 0.782], ["N", 0.7774, 0.723, 0.344], ["Ga", 0.1203, 0.076, 0.706], ["O", 0.0059, 0.3783, 0.7046], ["Ga", 0.8837, 0.8708, 0.6313], ["Ga", 0.4881, 0.743, 0.7134], ["Ti", 0.6305, 0.9152, 0.6192], ["O", 0.2963, 0.8197, 0.2939], ["O", 0.9202, 0.1645, 0.4913], ["Ti", 0.3904, 0.3948, 0.4453], ["N", 0.9406, 0.0599, 0.386], ["Ga", 0.6205, 0.7292, 0.3931], ["O", 0.9816, 0.8502, 0.5667], ["N", 0.0848, 0.1992, 0.294], ["N", 0.1076, 0.0894, 0.8571], ["O", 0.702, 0.456, 0.8183], ["Ga", 0.9288, 0.8751, 0.3829], ["Ti", 0.3872, 0.5079, 0.8008], ["O", 0.8091, 0.6834, 0.6488], ["Ti", 0.3639, 0.5683, 0.5718], ["O", 0.4035, 0.4275, 0.5985], ["Ga", 0.9222, 0.3591, 0.7767], ["N", 0.1171, 0.9504, 0.3635], ["O", 0.848, 0.7146, 0.8615], ["N", 0.883, 0.5535, 0.4211], ["O", 0.1523, 0.1425, 0.5729], ["O", 0.4897, 0.5226, 0.8804], ["N", 0.2092, 0.2668, 0.6806], ["Ga", 0.8991, 0.5973, 0.8186], ["Ga", 0.8128, 0.7808, 0.5231], ["O", 0.8782, 0.627, 0.2349], ["N", 0.2315, 0.7087, 0.3985], ["O", 0.3547, 0.5013, 0.494], ["N", 0.7857, 0.8226, 0.4503], ["Ti", 0.8907, 0.495, 0.2724], ["O", 0.7104, 0.0833, 0.6835], ["O", 0.9895, 0.3871, 0.245], ["O", 0.378, 0.3297, 0.7971], ["Ti", 0.1975, 0.7158, 0.8181], ["Ga", 0.048, 0.2131, 0.831], ["Ga", 0.1777, 0.4052, 0.7175], ["O", 0.4994, 0.7244, 0.5971], ["Ga", 0.3488, 0.2588, 0.5613], ["N", 0.8774, 0.1618, 0.7898], ["Ga", 0.7662, 0.256, 0.4153], ["Ga", 0.7959, 0.1915, 0.5412], ["O", 0.2107, 0.2758, 0.4131], ["O", 0.6077, 0.2773, 0.399], ["O", 0.4646, 0.8747, 0.6707], ["O", 0.5155, 0.8553, 0.2267], ["Ga", 0.5348, 0.0238, 0.725], ["N", 0.9409, 0.0351, 0.6747], ["O", 0.375, 0.1363, 0.8767], ["O", 0.0337, 0.6475, 0.6461], ["N", 0.7425, 0.2978, 0.4937], ["Ti", 0.2924, 0.6315, 0.4598], ["O", 0.1133, 0.4652, 0.4507], ["Ti", 0.4984, 0.9264, 0.4196], ["O", 0.1548, 0.0062, 0.7676], ["O", 0.8986, 0.6885, 0.749], ["Ti", 0.0304, 0.5328, 0.3925], ["Ga", 0.0016, 0.8963, 0.8273], ["H", 0.7863, 0.9111, 0.2453], ["H", 0.9563, 0.3276, 0.2124], ["H", 0.2449, 0.7888, 0.2596], ["H", 0.5686, 0.8087, 0.2179], ["H", 0.4576, 0.4369, 0.9013], ["H", 0.7395, 0.8598, 0.8704], ["H", 0.1214, 0.1007, 0.8989], ["H", 0.9579, 0.3284, 0.8921]]}, "structure_after_r2scan": {"lattice_angstrom": [[11.0, 0.0, 0.0], [-5.5, 9.526, 0.0], [0.0, 0.0, 24.186]], "sites_fractional": [["Mo", 0.2224, 0.7203, 0.0578], ["S", 0.889, 0.3866, 0.9947], ["S", 0.8873, 0.3885, 0.1233], ["Mo", 0.3891, 0.0537, 0.0585], ["S", 0.0555, 0.7203, 0.993], ["S", 0.0567, 0.721, 0.1225], ["Mo", 0.2228, 0.2193, 0.0611], ["S", 0.8897, 0.8893, 0.9931], ["S", 0.8898, 0.8862, 0.1221], ["Mo", 0.3884, 0.553, 0.0588], ["S", 0.0593, 0.2206, 0.9968], ["S", 0.0547, 0.2202, 0.1251], ["Mo", 0.5555, 0.887, 0.0584], ["S", 0.2213, 0.5517, 0.9938], ["S", 0.2232, 0.5553, 0.1236], ["Mo", 0.5557, 0.3867, 0.059], ["S", 0.2227, 0.0551, 0.9946], ["S", 0.222, 0.0505, 0.1241], ["Mo", 0.7223, 0.7209, 0.0573], ["S", 0.3868, 0.3837, 0.9955], ["S", 0.3905, 0.3882, 0.1244], ["Mo", 0.8891, 0.054, 0.0593], ["S", 0.5537, 0.7197, 0.9936], ["S", 0.5564, 0.7197, 0.1219], ["Mo", 0.7215, 0.2201, 0.0593], ["S", 0.3897, 0.8879, 0.9933], ["S", 0.3881, 0.8865, 0.1225], ["Mo", 0.8889, 0.5549, 0.0582], ["S", 0.5562, 0.2206, 0.9942], ["S", 0.5547, 0.2199, 0.1238], ["Mo", 0.056, 0.8869, 0.058], ["S", 0.7211, 0.5525, 0.9932], ["S", 0.7221, 0.5555, 0.1224], ["Mo", 0.0559, 0.3873, 0.0596], ["S", 0.7232, 0.0553, 0.995], ["S", 0.7211, 0.0526, 0.1239], ["Ga", 0.8328, 0.4897, 0.4945], ["N", 0.6744, 0.0468, 0.422], ["O", 0.7574, 0.5806, 0.5374], ["Ti", 0.1408, 0.6443, 0.588], ["O", 0.9137, 0.2388, 0.6024], ["O", 0.0966, 0.7975, 0.839], ["Ga", 0.1412, 0.3703, 0.28], ["Ga", 0.4354, 0.4447, 0.3207], ["O", 0.4765, 0.75, 0.4515], ["N", 0.4714, 0.1268, 0.7681], ["O", 0.6688, 0.7966, 0.691], ["O", 0.3427, 0.6421, 0.8266], ["O", 0.3717, 0.2453, 0.3304], ["O", 0.4369, 0.0112, 0.4836], ["O", 0.2008, 0.5231, 0.6137], ["Ga", 0.5048, 0.8154, 0.842], ["Ga", 0.4046, 0.4027, 0.6786], ["O", 0.6579, 0.1654, 0.8736], ["Ga", 0.1612, 0.9612, 0.5899], ["N", 0.0112, 0.5191, 0.8193], ["Ga", 0.0457, 0.1869, 0.6229], ["Ga", 0.6989, 0.631, 0.7176], ["O", 0.3796, 0.8795, 0.8494], ["O", 0.7642, 0.0263, 0.2838], ["O", 0.3614, 0.1027, 0.5891], ["O", 0.7607, 0.322, 0.7339], ["Ga", 0.1734, 0.1326, 0.3508], ["N", 0.5286, 0.8141, 0.35], ["N", 0.5782, 0.4375, 0.7007], ["Ga", 0.5383, 0.2073, 0.4752], ["N", 0.4314, 0.2884, 0.493], ["O", 0.7356, 0.4271, 0.315], ["O", 0.2429, 0.8428, 0.5796], ["Ti", 0.5765, 0.9528, 0.2885], ["Ti", 0.796, 0.9864, 0.7385], ["O", 0.5642, 0.5206, 0.2652], ["O", 0.5645, 0.1131, 0.2854], ["Ti", 0.9094, 0.1408, 0.3304], ["O", 0.0281, 0.5723, 0.3184], ["Ga", 0.7235, 0.5276, 0.3772], ["N", 0.5338, 0.5098, 0.393], ["O", 0.4046, 0.9943, 0.3749], ["Ga", 0.428, 0.9858, 0.5603], ["N", 0.6704, 0.8993, 0.8825], ["O", 0.1692, 0.3736, 0.7958], ["Ti", 0.7416, 0.6589, 0.2665], ["O", 0.7698, 0.3809, 0.6205], ["Ga", 0.2179, 0.8543, 0.3621], ["Ga", 0.6015, 0.3287, 0.755], ["O", 0.7487, 0.8056, 0.2299], ["Ga", 0.8027, 0.9938, 0.4485], ["Ga", 0.8227, 0.2761, 0.6667], ["N", 0.3632, 0.5411, 0.7189], ["O", 0.2717, 0.666, 0.5282], ["Ti", 0.2952, 0.141, 0.8127], ["Ga", 0.0374, 0.2607, 0.4325], ["N", 0.9296, 0.3065, 0.3746], ["O", 0.2013, 0.7478, 0.7448], ["Ga", 0.4852, 0.0743, 0.846], ["Ga", 0.7664, 0.0901, 0.8616], ["Ti", 0.8446, 0.5598, 0.6068], ["O", 0.7538, 0.8676, 0.5769], ["Ga", 0.0602, 0.7566, 0.7084], ["Ga", 0.6555, 0.588, 0.8446], ["N", 0.3004, 0.5046, 0.3108], ["O", 0.5709, 0.8925, 0.7674], ["O", 0.5837, 0.6332, 0.7835], ["N", 0.6159, 0.0278, 0.5712], ["O", 0.9806, 0.5603, 0.5471], ["Ga", 0.339, 0.6823, 0.3315], ["O", 0.948, 0.2316, 0.8943], ["Ga", 0.4918, 0.1721, 0.3386], ["O", 0.1085, 0.9183, 0.6646], ["O", 0.8633, 0.9063, 0.781], ["N", 0.7746, 0.7132, 0.3432], ["Ga", 0.1122, 0.0692, 0.7052], ["O", 0.998, 0.374, 0.7046], ["Ga", 0.8768, 0.8645, 0.6307], ["Ga", 0.4809, 0.7362, 0.7143], ["Ti", 0.6209, 0.904, 0.6195], ["O", 0.29, 0.8081, 0.2942], ["O", 0.9135, 0.1551, 0.492], ["Ti", 0.3867, 0.3872, 0.4455], ["N", 0.9346, 0.0488, 0.3886], ["Ga", 0.617, 0.7195, 0.3913], ["O", 0.9742, 0.8432, 0.5659], ["N", 0.0811, 0.1875, 0.2968], ["N", 0.0998, 0.0837, 0.8567], ["O", 0.6935, 0.4528, 0.8177], ["Ga", 0.9238, 0.8647, 0.384], ["Ti", 0.3764, 0.5007, 0.8002], ["O", 0.8003, 0.6764, 0.6478], ["Ti", 0.3544, 0.5586, 0.5716], ["O", 0.3945, 0.4195, 0.5979], ["Ga", 0.9142, 0.3528, 0.7767], ["N", 0.1131, 0.9407, 0.3657], ["O", 0.8408, 0.7116, 0.8605], ["N", 0.8793, 0.5459, 0.4208], ["O", 0.145, 0.1343, 0.5729], ["O", 0.4838, 0.5261, 0.8783], ["N", 0.2014, 0.2605, 0.6804], ["Ga", 0.8917, 0.5925, 0.8181], ["Ga", 0.8042, 0.7699, 0.5232], ["O", 0.8753, 0.6143, 0.2356], ["N", 0.225, 0.6972, 0.3979], ["O", 0.3493, 0.4933, 0.4933], ["N", 0.7774, 0.81, 0.4498], ["Ti", 0.8839, 0.4797, 0.2719], ["O", 0.7039, 0.0778, 0.6838], ["O", 0.9837, 0.3708, 0.246], ["O", 0.3711, 0.3241, 0.7962], ["Ti", 0.1879, 0.7079, 0.8173], ["Ga", 0.0408, 0.2079, 0.8306], ["Ga", 0.17, 0.4007, 0.716], ["O", 0.489, 0.7151, 0.5968], ["Ga", 0.3409, 0.2498, 0.5617], ["N", 0.8712, 0.156, 0.7895], ["Ga", 0.761, 0.2454, 0.4162], ["Ga", 0.7896, 0.1839, 0.542], ["O", 0.2072, 0.2662, 0.4141], ["O", 0.6027, 0.2675, 0.4], ["O", 0.4584, 0.8675, 0.6705], ["O", 0.5105, 0.8415, 0.2278], ["Ga", 0.5284, 0.0188, 0.7245], ["N", 0.9335, 0.0281, 0.6739], ["O", 0.3666, 0.1304, 0.876], ["O", 0.0243, 0.6395, 0.6461], ["N", 0.738, 0.2898, 0.4939], ["Ti", 0.2846, 0.6213, 0.4599], ["O", 0.1072, 0.4541, 0.4497], ["Ti", 0.4931, 0.9185, 0.4213], ["O", 0.1469, 0.0009, 0.7671], ["O", 0.8906, 0.6807, 0.7479], ["Ti", 0.0243, 0.5216, 0.3918], ["Ga", 0.994, 0.8916, 0.8274], ["H", 0.7831, 0.8996, 0.2453], ["H", 0.9555, 0.3154, 0.2123], ["H", 0.2392, 0.778, 0.2598], ["H", 0.5675, 0.7992, 0.2183], ["H", 0.4517, 0.4455, 0.9025], ["H", 0.728, 0.8509, 0.8782], ["H", 0.1152, 0.0961, 0.8984], ["H", 0.9501, 0.3211, 0.8946]]}, "definitions": "The barrier for holes is the channel's valence edge less the insulator's, and that for electrons is the insulator's conduction edge less the channel's. By our own rule, the glass's valence edge passes over one filled level for every 20 anions, which in oxides usually puts it 0.2 to 0.7 eV under the highest, and with nitrogen can put it further. Its conduction edge passes over up to as many empty levels that are spread over fewer than ten atoms.", "run_times": ["r²SCAN and HSE06 on the channel in our DFT code, 2 runs (3 to 12 atoms): 8 to 30 s each on 16 vCPUs (AMD EPYC, Intel Xeon).", "melt, quench and vibrations of the glass with PET-MAD, 6 runs (122 atoms): 1,941 to 3,144 s each on 4 vCPUs (AMD EPYC).", "r²SCAN relaxation of the glass in our DFT code, 6 runs (122 atoms): 311 to 630 s each on 16 vCPUs (AMD EPYC, Intel Xeon).", "levels of the glass in our DFT code, once with HSE06 and twice with dielectric-dependent PBE0, 6 runs (122 atoms): 480 to 1,030 s each on 16 vCPUs (AMD EPYC, Intel Xeon).", "melt and quench of the film with PET-MAD, 16 runs (143 atoms): 1,013 to 3,450 s each on 4 vCPUs (AMD EPYC, Intel Xeon).", "relaxation of the sheet on the film with PET-MAD and D3, 16 runs (179 atoms): 455 to 919 s each on 4 vCPUs (AMD EPYC).", "r²SCAN+rVV10 relaxation of the stack in our DFT code, 16 runs (179 atoms): 74 to 144 s each on 16 vCPUs (AMD EPYC, Intel Xeon)."]}